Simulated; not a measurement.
{"formula": "CaNiGa3Ge", "space_group": "I4mm", "property": "relaxed structure and formation energy", "method": {"name": "r²SCAN", "program": "dft", "known_error": "On alloys and other crystals with few anions or none in our tests, it missed measured formation enthalpies by 0.05 eV per atom and volumes by 1.5% on average. Its competing phases and elements may have used any of our builds. Put on one zero, their energies agreed within 0.13 meV per atom in nine of ten, but about one magnetic run in fifty ended in another state."}, "notes": ["A learned potential took the relaxation's first steps, and DFT finished it. No distortion of lower symmetry was looked for, except any that an order of spins or orbitals brings, so the crystal may be unstable against one.", "The hull is built from a list of measured and predicted phases of these elements, in the same method. Most of those were relaxed by a learned potential and then loosely by DFT, which in a few left the potential's cell as it was.", "In our tests the cohesive energies of 22 transition metals missed by 0.4 eV per atom on average, and a compound carries its elements' errors in proportion.", "The states at the Fermi level are averaged over about 0.1 eV.", "A label such as Ca1 counts that element's sites, in the structure's order.", "Our list of phases has no other structure of this formula, so none was compared."], "values": {"formation_energy_eV_per_atom": -0.421, "energy_above_hull_meV_per_atom": 75, "cohesive_energy_eV_per_atom": 3.61, "band_gap_eV": 0.0, "states_at_fermi_level_per_eV_per_atom": 0.3, "unenhanced_sommerfeld_coefficient_mJ_per_K2_per_mol_of_atoms": 0.71, "density_g_per_cm3": 6.01, "volume_Å3_per_atom": 17.51, "magnetic_order": "none", "dimensions_of_bonding": 3, "is_polar": true, "nearest_neighbours_Å": {"Ni–Ge": 2.29, "Ni–Ga": 2.34, "Ca–Ge": 2.96}, "neighbours": {"Ca1": "4 Ge at 2.96 Å and 8 Ga (4 at 2.99 and 4 at 3.07 Å)", "Ca2": "4 Ge at 3.06 Å, 8 Ga (4 at 3.25 and 4 at 3.29 Å) and 4 Ni at 3.31 Å", "Ni1": "8 Ga (4 at 2.44 and 4 at 2.49 Å) [cube]", "Ni2": "1 Ge at 2.29 Å, 4 Ga at 2.34 Å and 5 Ca (1 at 3.29 and 4 at 3.31 Å)", "Ga1": "2 Ni at 2.44 Å, 5 Ga (1 at 2.61 and 4 at 2.96 Å), 2 Ca at 2.99 Å and 2 Ge at 3.03 Å", "Ga2": "2 Ni at 2.49 Å, 5 Ga (1 at 2.61 and 4 at 2.96 Å), 2 Ge at 2.69 Å and 2 Ca at 3.25 Å", "Ga3": "2 Ni at 2.34 Å (127° apart), 4 Ga at 2.96 Å, 2 Ge at 3.02 Å and 4 Ca (2 at 3.07 and 2 at 3.29 Å)", "Ge1": "4 Ca at 2.96 Å and 8 Ga (4 at 3.02 and 4 at 3.03 Å) [cuboctahedron]", "Ge2": "1 Ni at 2.29 Å, 4 Ga at 2.69 Å and 4 Ca at 3.06 Å"}, "lowest_mixture_of_other_formulas": [{"formula": "Ni2Ga3", "space_group": "P-3m1", "share_of_atoms": 0.417, "formation_energy_eV_per_atom": -0.426, "structure_is_from": "the Materials Project"}, {"formula": "CaGaGe", "space_group": "P6_3/mmc", "share_of_atoms": 0.393, "formation_energy_eV_per_atom": -0.619, "structure_is_from": "the Materials Project"}, {"formula": "CaGa4", "space_group": "I4/mmm", "share_of_atoms": 0.119, "formation_energy_eV_per_atom": -0.422, "structure_is_from": "the Materials Project"}, {"formula": "CaGa2Ge3", "space_group": "Cmc2_1", "share_of_atoms": 0.071, "formation_energy_eV_per_atom": -0.354, "structure_is_by_analogy": true}], "energy_above_that_mixture_meV_per_atom": 75}, "structure": {"cell": {"a": 4.185, "c": 24.001}, "sites": [["Ca", "2a", 0, 0, 0], ["Ca", "2a", 0, 0, 0.3006], ["Ni", "2a", 0, 0, 0.1414], ["Ni", "2a", 0, 0, 0.8629], ["Ga", "4b", 0, 0.5, 0.0887], ["Ga", "4b", 0, 0.5, 0.1973], ["Ga", "4b", 0, 0.5, 0.4066], ["Ge", "2a", 0, 0, 0.4973], ["Ge", "2a", 0, 0, 0.7674]], "relaxed_in": "r²SCAN", "before_relaxation": {"source": "a calculated one, made by putting other elements into a structure from the Materials Project or the Crystallography Open Database and relaxing it with the learned potential PET-OMat", "space_group": "I4mm", "cell": {"a": 4.239, "c": 24.233}, "sites": [["Ca", "2a", 0, 0, 0], ["Ca", "2a", 0, 0, 0.301], ["Ni", "2a", 0, 0, 0.1406], ["Ni", "2a", 0, 0, 0.8622], ["Ga", "4b", 0, 0.5, 0.0875], ["Ga", "4b", 0, 0.5, 0.1972], ["Ga", "4b", 0, 0.5, 0.4074], ["Ge", "2a", 0, 0, 0.4949], ["Ge", "2a", 0, 0, 0.767]]}}, "notes_on_the_results": {"notes": ["The formation energy is relative to fcc Ca, ferromagnetic fcc Ni, α-Ga and diamond Ge.", "No lower state came from starting with parallel or opposed spins."]}, "run_times": {"relaxation_and_ground_state": ["r²SCAN single point, 9 runs: from 14 s to 66 s (both of those: 12 atoms, 144 k-points, spin-polarised, light settings) on 4 vCPUs, summing to 4.6 min.", "r²SCAN single point, 3 runs (24 atoms, spin-polarised, light settings): from 19 s to 26 s (both of those: 72 k-points) on 16 vCPUs, summing to 69 s.", "r²SCAN relaxation (12 atoms, 243 k-points, 6 steps): 18 s on 4 vCPUs (AMD EPYC 9R45).", "r²SCAN single point with band energies (12 atoms, 200 k-points, bands at 106 k-points): 49 s on 4 vCPUs (Intel Xeon 6975P-C).", "Together these used 41 vCPU-minutes."]}}